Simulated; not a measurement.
{"formula": "Mg14SiBi", "space_group": "P-6m2", "property": "optical response and colour of a metal", "method": {"name": "r²SCAN", "program": "dft", "known_error": "In our tests on 21 metals, its reflectance near 633 nm missed the measured one by 4 percentage points in the median, but by 19 to 28 in copper, TiN and AuAl₂, and in an earlier test by 38 in VN."}, "notes": ["The spectrum is that of independent particles, without local fields or spin–orbit coupling. The free electrons' damping isn't calculated, but taken as 0.1 eV. The transitions between bands are smeared by 0.1 eV, and their lifetimes, which would smooth peaks and dips, are left out.", "A reflectance is a flat surface's at normal incidence, and the colour is that of its mirror reflection in daylight. They and ε are means over polarisations. The film is free-standing and has that mean ε, and the sunlight is AM1.5G. The sphere is far smaller than the wavelength, and a value for a range is a mean over photon energy.", "The lowest plasmon is taken as the first energy at which ε₁ rises through zero with an ε₂ under 2, or under 5 if that zero is sharp. The strongest peak of energy loss can lie far higher. Over 8 eV ε₁ often grazes zero, so the plasmon can be many eV wide, and another zero could have counted. Its energy hasn't been tested against measurement."], "caution": "The crystal's structure or ground state is in some doubt; see the notes after the results.", "values": {"unscreened_plasma_energy_of_free_electrons_eV": 4.84, "least_unscreened_plasma_energy_over_polarisations_eV": 4.38, "polarisation_of_plasmon_and_onset": "along c", "lowest_plasmon_eV": 11.62, "interband_onset_eV": null, "reflectance_percent": {"450 nm": 83, "550 nm": 84, "633 nm": 82, "650 nm": 82}, "permittivity_at_633_nm": {"ε1": -32, "ε2": 25}, "interband_ε2": {"0.5 eV": 118, "0.75 eV": 98, "1 eV": 79, "1.25 eV": 55, "1.5 eV": 47, "2 eV": 23, "3 eV": 6.1, "5 eV": 1.2}, "plasmonic_quality_−ε1/ε2_at_633_nm": 1.3, "colour_CIELAB": {"L*": 93, "a*": -1, "b*": 0, "C*": 1}, "sunlight_absorbed_by_an_opaque_piece_percent": 19, "daylight_through_a_10_nm_film_percent": 16, "width_of_hyperbolic_range_eV": 0.0, "absorption_of_a_small_sphere_in_water_um2_per_um3": {"400 to 700 nm": 6.7, "700 to 1350 nm": 1.9}, "mean_interband_ε2_from_800_to_2500_nm": 77}, "structure": {"cell": {"a": 6.301, "c": 10.319}, "sites": [["Mg", "2g", 0, 0, 0.251], ["Mg", "3j", 0.8357, 0.1643, 0], ["Mg", "3k", 0.8327, 0.1673, 0.5], ["Mg", "6n", 0.4998, 0.5002, 0.2383], ["Si", "1c", "1/3", "2/3", 0], ["Bi", "1d", "1/3", "2/3", 0.5]], "relaxed_in": "r²SCAN", "starting_structure": "a calculated one from the Alexandria database"}, "ground_state": {"method": "r²SCAN", "program": "dft", "energy_above_hull_meV_per_atom": 101, "magnetic_order": "none"}, "notes_on_the_results": {"notes": ["The free electrons' plasma energy is 4.84 eV (4.4 across c and 5.6 along c). The plasmon is given for light polarised along c, where the crystal conducts best. With the transitions between bands, the lowest plasmon lies at 11.62 eV, where that polarisation's ε₁ rises through zero and ε₂, with the free electrons' part, is 0.11.", "For light polarised along c, the ε₂ of the transitions between bands is already over 1 at 0.3 eV, the lowest energy that is looked at, so no onset is given. A clear window, in which it stays under 1 just above the plasmon, is looked for only where the plasmon lies under 5 eV.", "At 633 nm, depending on the polarisation, it reflects 81% across c and 85% along c, a contrast of 4 points.", "The absorption of a small sphere of it in water has no strong, clear peak between 0.5 and 5 eV, but rises to 177 μm² per μm³ by 5 eV. The sphere's plasmon needs ε₁ near −3.5 and a small ε₂.", "The remaining notes are on the crystal's structure and ground state.", "Learned potentials relaxed some other structures of this formula and put them higher, and DFT didn't calculate them, so one may still be lower."]}, "run_times": {"this_property": ["r²SCAN single point with independent-particle optics (16 atoms, 245 k-points, 184 bands, k·p interpolation between the k-points): 4.2 min on 4 vCPUs (Intel Xeon)."]}}